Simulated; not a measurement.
{"formula": "Ba2FeScO5", "space_group": "P2_1/m", "property": "electric field gradients and quadrupole couplings", "method": {"name": "r²SCAN+U (U = 2.5 eV on Fe)", "program": "dft", "known_error": "In our tests on 74 crystals, none a known magnet or with a U, 83 quadrupole couplings lay typically 10% from the measured ones, but small ones can be far off, and in four salts with nearly degenerate d orbitals Fe's Mössbauer splittings were mostly 1.6 to 3 times too large."}, "notes": ["The gradients are for atoms at rest. Vzz is the tensor's principal value of largest size. A coupling is the size of eQVzz/h, for the isotope's tabulated quadrupole moment Q (Stone, IAEA, INDC(NDS)-0833, 2021). A site's number counts its element's sites in the structure's order.", "The gradients are those of the magnetic state, whose order, uneven filling of the orbitals or slight distortion can give a site a gradient or an asymmetry that the structure's symmetry forbids. Where it makes a site's atoms differ, the largest is given. An NQR line leaves out the hyperfine field of that order, which would split it.", "The remaining notes are on the crystal's structure and ground state.", "In our tests on oxides, the gap in r²SCAN with a U missed measured ones by 0.5 eV on average, and was about as often too wide as too narrow.", "r²SCAN+U can choose the wrong magnetic order, or give one to a crystal that really has none."], "structure": {"cell": {"a": 7.171, "b": 5.888, "c": 7.311, "beta": 115.43}, "sites": [["Ba", "2e", 0.1383, 0.25, 0.3659], ["Ba", "2e", 0.6263, 0.25, 0.8837], ["Fe", "2e", 0.6673, 0.25, 0.3403], ["Sc", "2e", 0.1079, 0.25, 0.8786], ["O", "2a", 0, 0, 0], ["O", "2e", 0.384, 0.25, 0.1695], ["O", "2e", 0.791, 0.25, 0.6225], ["O", "4f", 0.2297, 0.004, 0.7445]], "relaxed_in": "r²SCAN+U (U = 2.5 eV on Fe)", "starting_structure": "a guess, made by putting other elements into another crystal's structure, and relaxing or resizing it with learned potentials"}, "values": {"sites": {"Ba1": {"Vzz_1e21_V_per_m2": 14.2, "asymmetry": 0.49, "isotope": "137Ba", "quadrupole_coupling_size_MHz": 80.8, "highest_NQR_line_MHz": 41.9}, "Ba2": {"Vzz_1e21_V_per_m2": 11.5, "asymmetry": 0.62, "isotope": "137Ba", "quadrupole_coupling_size_MHz": 65.9, "highest_NQR_line_MHz": 35.0}, "Fe": {"Vzz_1e21_V_per_m2": -5.59, "asymmetry": 0.31}, "Sc": {"Vzz_1e21_V_per_m2": 4.92, "asymmetry": 0.08, "Vzz_axis": "towards a neighbouring O", "isotope": "45Sc", "quadrupole_coupling_size_MHz": 26.2, "highest_NQR_line_MHz": 5.6}, "O1": {"Vzz_1e21_V_per_m2": 1.24, "asymmetry": 0.76, "isotope": "17O", "quadrupole_coupling_size_MHz": 0.766, "highest_NQR_line_MHz": 0.211}, "O2": {"Vzz_1e21_V_per_m2": 2.98, "asymmetry": 0.13, "isotope": "17O", "quadrupole_coupling_size_MHz": 1.84, "highest_NQR_line_MHz": 0.551}, "O3": {"Vzz_1e21_V_per_m2": 2.8, "asymmetry": 0.18, "isotope": "17O", "quadrupole_coupling_size_MHz": 1.73, "highest_NQR_line_MHz": 0.516}, "O4": {"Vzz_1e21_V_per_m2": 2.01, "asymmetry": 0.31, "isotope": "17O", "quadrupole_coupling_size_MHz": 1.24, "highest_NQR_line_MHz": 0.366}}}, "ground_state": {"method": "r²SCAN+U", "program": "dft", "energy_above_hull_meV_per_atom": 0, "magnetic_order": "antiferromagnetic"}, "run_times": {"this_property": ["r²SCAN+U single point with electric field gradients (36 atoms, 90 k-points, spin-polarised): 59 s on 16 vCPUs (AMD EPYC)."]}}